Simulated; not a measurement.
{"formula": "Cu2AuIn4", "space_group": "R-3m", "property": "plasma frequency and Fermi velocity", "method": {"name": "r²SCAN", "program": "The DFT code and BoltzTraP2 26.3.1", "known_error": "In our tests on 28 metals, its plasma frequencies missed the measured ones by 13% in the median and were mostly too high, most of all in the magnets Fe and FeSn, at 1.7 and 2.6 times the measured."}, "notes": ["BoltzTraP2 interpolated the bands from 1045 irreducible k-points. The sums over the Fermi surface are at 300 K, without spin–orbit coupling. The plasma frequency is Drude's, unscreened. All electrons are taken to have one mean free path λ, which isn't calculated. Correlations that make electrons heavier are left out."], "values": {"plasma_frequency_eV": 7.55, "rms_fermi_velocity_1e5_m_per_s": 11.8, "resistivity_times_mean_free_path_1e-16_ohm_m2": 10.5, "lowest_plasma_frequency_eV": 6.67, "highest_plasma_frequency_eV": 7.95, "resistivity_times_mean_free_path_along_best_axis_1e-16_ohm_m2": 9.51, "resistivity_times_mean_free_path_along_worst_axis_1e-16_ohm_m2": 13.1}, "structure": {"cell": {"a": 4.322, "c": 26.721}, "sites": [["Cu", "6c", 0, 0, 0.0974], ["Au", "3a", 0, 0, 0], ["In", "6c", 0, 0, 0.1999], ["In", "6c", 0, 0, 0.3868]], "relaxed_in": "r²SCAN", "starting_structure": "a calculated one from the Alexandria database"}, "ground_state": {"method": "r²SCAN", "program": "dft", "energy_above_hull_meV_per_atom": 48, "magnetic_order": "none"}, "notes_on_the_results": {"notes": ["The plasma frequency is 7.95 eV in the ab plane and 6.67 along c, with a root mean square of 7.55. On their own k-mesh, these sums have 0.32 states per eV and atom at the Fermi level.", "The resistivity times λ is 9.51 × 10⁻¹⁶ Ω m² in the ab plane and 13.1 along c, with a harmonic mean of 10.5.", "The remaining notes are on the crystal's structure and ground state.", "The crystal's relaxation began in space group C2/m with 7 atoms in the primitive cell, and ended within 0.03 Å of the higher symmetry of space group R-3m."]}, "run_times": {"this_property": ["r²SCAN single point with band energies, 5 runs (7 atoms, 324 k-points): from 10 s (bands at 148 k-points) to 19 s (bands at 1,045 k-points) on 16 vCPUs (AMD EPYC), summing to 67 s.", "BoltzTraP2, band interpolation and Boltzmann transport, 3 runs (7 atoms, 6 bands): from 14 s (148 irreducible k-points) to 21 s (1,045 irreducible k-points) on 4 vCPUs (AMD EPYC), summing to 51 s.", "Together these used 21 vCPU-minutes."]}}